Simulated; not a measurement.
{"formula": "NaBeB3O6", "space_group": "Pna2_1", "property": "Seebeck coefficient against doping and temperature", "of": {"carriers": "holes"}, "method": {"name": "Boltzmann equation at a constant relaxation time, on HSE06's bands with spin–orbit coupling, as our own script fitted them to its levels and r²SCAN's", "program": "The DFT code and BoltzTraP2 26.3.1", "known_error": "In our only tests with gaps over 1 eV in r²SCAN, on three oxides and TiCoSb, whose gaps reach 2.2 eV, it fell short of all 14 measured coefficients, typically by a third."}, "notes": ["BoltzTraP2 interpolated the bands from 135 k-points that symmetry leaves distinct, and misses further points near the edges by about 3 meV.", "Each mass is that of one parabolic band with as many holes and the same conductivity or Seebeck coefficient.", "The values without an axis are for grains of all orientations side by side.", "While one sign of carrier conducts, the coefficient depends on how the relaxation time changes with energy, and not on its length. The second set of values has scattering in proportion to the density of states, which in doped crystals missed measurements by more, nearly always falling short, and sometimes had the wrong sign.", "Doping only moves the Fermi level in the static crystal's bands, which is crude at 10²¹ per cm³. Phonon drag and polarons are left out, and whether the crystal can be so doped or so heated isn't calculated.", "The remaining notes are on the crystal's structure and ground state.", "The gap in r²SCAN is typically 20 to 30% too narrow, by our tests."], "caution": "Some of these results are doubtful; see the notes after them.", "values": {"net_doping_per_cm3": [1e+18, 1e+19, 1e+20, 1e+21], "seebeck_coefficient_microvolt_per_K": {"300 K": [774, 576, 377, 174], "600 K": [809, 610, 412, 210], "900 K": [838, 640, 441, 242]}, "seebeck_coefficient_with_scattering_by_density_of_states_microvolt_per_K": {"300 K": [766, 568, 370, 169], "600 K": [804, 606, 407, 206], "900 K": [833, 635, 436, 237]}, "seebeck_coefficient_by_axis_microvolt_per_K": {"a": {"300 K": [757, 559, 360, 161], "600 K": [815, 616, 418, 220], "900 K": [849, 650, 452, 254]}, "b": {"300 K": [782, 583, 384, 181], "600 K": [811, 613, 414, 212], "900 K": [842, 643, 444, 245]}, "c": {"300 K": [771, 573, 374, 170], "600 K": [804, 606, 407, 205], "900 K": [830, 632, 433, 233]}}, "conductivity_over_relaxation_time_1e18_per_ohm_m_s": {"300 K": [0.004, 0.04, 0.39, 3.7], "600 K": [0.0025, 0.025, 0.25, 2.3], "900 K": [0.0018, 0.018, 0.18, 1.6]}, "conductivity_over_relaxation_time_by_axis_1e18_per_ohm_m_s": {"a": {"300 K": [0.0016, 0.016, 0.16, 1.4], "600 K": [0.001, 0.01, 0.099, 0.91], "900 K": [0.00072, 0.0072, 0.072, 0.68]}, "b": {"300 K": [0.0056, 0.056, 0.56, 5.3], "600 K": [0.0037, 0.037, 0.37, 3.4], "900 K": [0.0026, 0.026, 0.26, 2.4]}, "c": {"300 K": [0.0047, 0.047, 0.46, 4.3], "600 K": [0.0029, 0.029, 0.29, 2.7], "900 K": [0.002, 0.02, 0.2, 1.8]}}, "fermi_level_below_the_valence_band_top_eV": {"300 K": [-0.19, -0.13, -0.07, 0.0], "600 K": [-0.42, -0.3, -0.18, -0.05], "900 K": [-0.66, -0.48, -0.3, -0.12]}, "conductivity_mass_in_electron_masses": {"300 K": [7.1, 7.1, 7.2, 7.7], "600 K": [11, 11, 11, 12], "900 K": [16, 16, 16, 17]}, "seebeck_mass_in_electron_masses": {"300 K": [8.8, 8.8, 8.7, 7.6], "600 K": [5.8, 5.7, 5.7, 5.3], "900 K": [4.8, 4.8, 4.8, 4.6]}, "highest_power_factor_over_relaxation_time_1e10_W_per_m_K2_s": {"300 K": 11, "600 K": 10, "900 K": 9.6}, "doping_at_that_power_factor_per_cm3": {"300 K": 8e+20, "600 K": 1e+21, "900 K": 1e+21}, "seebeck_coefficient_at_that_power_factor_microvolt_per_K": {"300 K": 195, "600 K": 210, "900 K": 242}, "gap_of_these_bands_eV": 7.18}, "structure": {"cell": {"a": 9.2, "b": 11.881, "c": 4.335}, "sites": [["Na", "4a", 0.1744, 0.1121, 0], ["Be", "4a", 0.0911, 0.5436, 0.0622], ["B", "4a", 0.0683, 0.7574, 0.1091], ["B", "4a", 0.083, 0.3356, 0.2274], ["B", "4a", 0.2222, 0.8976, 0.3869], ["O", "4a", 0.029, 0.2392, 0.3617], ["O", "4a", 0.0382, 0.4409, 0.2978], ["O", "4a", 0.1039, 0.8651, 0.2105], ["O", "4a", 0.1134, 0.6612, 0.2321], ["O", "4a", 0.1948, 0.3131, 0.0238], ["O", "4a", 0.2442, 0.506, 0.9164]], "relaxed_in": "r²SCAN", "starting_structure": "a measured one from the Crystallography Open Database"}, "ground_state": {"method": "r²SCAN", "program": "dft", "energy_above_hull_meV_per_atom": 9, "magnetic_order": "none"}, "notes_on_the_results": {"notes": ["The holes are so heavy that they may hop rather than move in bands, which the calculation assumes.", "The bands are r²SCAN's, corrected by a fit to HSE06's own levels at 36 k-points. Near the edges the fit misses a point that is left out of it by about 7 meV, on average.", "The bands have a gap of 7.18 eV, against a gap of 6.06 eV in r²SCAN with spin–orbit coupling.", "Within 0.3 eV of their top, the valence bands have maxima at the zone-boundary point k = (0, 0.5, 0.5) (one valley, shared by 2 bands), at Γ (one valley, 0.02 eV lower), at a point near k = (0.5, 0, 0.23) (2 valleys, 0.06 eV lower), at a point near k = (0.5, 0.5, 0.27) (2 valleys, 0.12 eV lower) and further off at other points. Here k is in the reciprocal axes of the conventional cell. Near the valence band's top the fit misses one of HSE06's own levels by 26 meV, so a valley there may be only the fit's, and the holes' masses and coefficients may be well off. Valleys with a barrier of under 15 meV between them count as one.", "The highest power factor is sought among the dopings of 10¹⁷ to 10²¹ per cm³ that give the coefficient the carriers' own sign, and leave the Fermi level within 0.5 eV of the gap. At 600 and 900 K it is still rising at one of those limits."]}, "run_times": {"this_property": ["r²SCAN+SOC single point with band energies, 7 runs (44 atoms, 24 k-points): from 49 s (bands at 6 k-points) to 2.6 min (bands at 38 k-points) on 16 vCPUs (Intel Xeon), summing to 12 min.", "Gaussian-process model of a hybrid's correction to the bands, 3 runs: 1 s each on 4 vCPUs (AMD EPYC), summing to 3 s.", "HSE06+SOC single point with band energies, 4 runs (44 atoms, 8 k-points, light settings): from 3.9 min (bands at 6 k-points) to 7.0 min (bands at 9 k-points) on 32 vCPUs (Intel Xeon), summing to 22 min.", "BoltzTraP2, band interpolation and Boltzmann transport (44 atoms, 54 bands, 135 irreducible k-points): 7 s on 4 vCPUs (AMD EPYC).", "BoltzTraP2, band interpolation and search for valleys (44 atoms, 54 bands, 135 irreducible k-points): 3 s on 4 vCPUs (AMD EPYC).", "Together these used 15 vCPU-hours."]}}